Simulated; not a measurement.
{"formula": "PbMoO4", "space_group": "I4_1/a", "property": "relaxed structure and ground state", "method": {"name": "vdW-DF2", "program": "VASP 6.6.1", "in_general": "The crystal is relaxed with density functional theory in VASP, a plane-wave PAW code, using vdW-DF2, a nonlocal van der Waals functional, with spin. DFT starts from a learned potential's guess (PET-MAD or PET-OMat) where that lies near the starting structure, and from the starting structure too where the guess goes far. A few collinear magnetic orders are tried wherever a moment survives, and the relaxation keeps the starting symmetry unless such an order lowers it. All this is at 0 K, for perfectly ordered crystals, without zero-point energy, spin–orbit coupling or a Hubbard U. VASP gives the energies, forces and stresses, and our own optimiser moves the atoms and the cell, with the stress corrected for the finite cutoff.", "caveats": ["Spin–orbit coupling, which is left out, may narrow this gap. In our tests on 186 insulators with lead, pooled over methods from PBE and r²SCAN to hybrids and G₀W₀, it took 0.3 eV off the gap in the median, and up to 1.4."]}, "values": {"volume_Å3_per_atom": 16.29, "density_g_per_cm3": 6.24, "formation_energy_eV_per_atom": -2.177, "band_gap_eV": 2.84, "least_direct_gap_eV": 2.91, "magnetic_order": "none"}, "structure": {"origin_choice": 2, "cell": {"a": 5.589, "c": 12.519}, "sites": [["Pb", "4a", 0, 0.25, 0.125], ["Mo", "4b", 0, 0.25, 0.625], ["O", "16f", 0.1343, 0.0154, 0.7047]], "relaxed_in": "vdW-DF2", "starting_structure": "a measured one from the Crystallography Open Database", "before_relaxation": {"space_group": "I4_1/a", "origin_choice": 2, "cell": {"a": 5.431, "c": 12.106}, "sites": [["Pb", "4a", 0, 0.25, 0.125], ["Mo", "4b", 0, 0.25, 0.625], ["O", "16f", 0.1366, 0.0148, 0.7061]]}}, "measured": ["Measured at an unlisted temperature: a = 5.431 Å and c = 12.106 Å (Leciejewicz, Zeitschrift für Kristallographie 121, 158, 1965; COD 9008105). The relaxed volume is 9.5% larger. In the measured cell, the relaxed fractional coordinates put every atom within 0.03 Å of its measured place."], "notes_on_the_results": {"notes": ["Relaxed PbMoO₄: space group I4_1/a, 12 atoms in the primitive cell, 16.29 Å³ per atom, 6.24 g/cm³", "Neighbours: Pb has 8 O (4 at 2.70 and 4 at 2.72 Å) [PbO₈ triangular dodecahedron]. Mo has 4 O at 1.81 Å [MoO₄ tetrahedron]. O has 1 Mo at 1.81 Å and 2 Pb at 2.70 and 2.72 Å. The shortest Pb–Mo distance is 3.95 Å.", "Formation energy: −2.177 eV per atom, from fcc Pb (space group Fm-3m), bcc Mo (space group Im-3m) and O₂ molecules.", "Magnetism: no moments survive from a start with parallel spins.", "Band gap (vdW-DF2): 2.84 eV, indirect, from a point near k = (0.36, 0.37, 0) to a point near k = (0.48, 0.04, 0). The least direct gap is 2.91 eV, at a point near k = (0.46, 0.04, 0). Spin–orbit coupling, which is left out, may narrow this gap. In our tests on 186 insulators with lead, pooled over methods from PBE and r²SCAN to hybrids and G₀W₀, it took 0.3 eV off the gap in the median, and up to 1.4. Here k is in the reciprocal axes of the conventional cell."]}, "run_times": {"this_calculation": ["VASP, vdW-DF2 single point (12 atoms, 32 k-points, spin-polarised, light settings): 41 s on 16 vCPUs (AMD EPYC).", "The learned potential PET-OMat, finite-difference Hessian to precondition DFT's relaxation, 2 runs (12 atoms): 10 s each on 4 vCPUs (AMD EPYC).", "VASP, vdW-DF2 relaxation, 2 runs (12 atoms): 3.4 min (32 k-points, 6 steps) and 5.2 min (128 k-points, 3 steps) on 16 vCPUs (AMD EPYC).", "VASP, vdW-DF2 single point with band energies (12 atoms, 4×4×4 k-mesh, bands at 66 k-points): 2.2 min on 16 vCPUs (AMD EPYC).", "Together these used 3.1 vCPU-hours."]}}